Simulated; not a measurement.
{"formula": "MnNbF6", "space_group": "Fm-3m", "property": "surface energy and band edges", "of": {"face": "(1 0 0)", "termination": "F, with MnNbF4 at 1.93 Å beneath it as cut"}, "method": {"name": "r²SCAN+U (U = 1.7 eV on Mn) on a slab, with HSE06 for the band edges that are marked so", "program": "dft", "known_error": "Magnets with a gap are untested, and on ten faces of other crystals ionisation energies were on average 0.8 eV too low in r²SCAN and 0.4 eV off in HSE06, and up to 1.7 and 1.1 too low. No slab in those tests had a U."}, "notes": ["The slab was started in the crystal's magnetic order, and no other was tried at the face.", "The moments are sizes, for each element's outermost atoms, however deep those lie. Each is within a sphere whose radius is about 0.4 of its atom's shortest bond, so a change in that bond at the face changes the value by that alone.", "The cut breaks 6.0 Mn–F (2.17 Å) bonds per nm², for the two new faces together.", "With a U, the d or f electrons at a face may have several states, and no other was sought.", "The slab is bare and stoichiometric. A learned potential (PET-OMat) chose its cut and starting positions, from which r²SCAN+U relaxed it, with its middle held. A reconstruction may have been missed.", "The remaining notes are on the crystal's structure and ground state.", "r²SCAN+U can choose the wrong magnetic order, or give one to a crystal that really has none."], "caution": "The crystal's structure or ground state is in some doubt; see the notes after the results.", "structure": {"cell": {"a": 8.183}, "sites": [["Mn", "4a", 0, 0, 0], ["Nb", "4b", 0.5, 0.5, 0.5], ["F", "24e", 0.2576, 0, 0]], "relaxed_in": "r²SCAN+U (U = 1.7 eV on Mn)", "starting_structure": "a calculated one from the Materials Cloud three-dimensional crystals database, as copied in the data set Massive Atomic Diversity", "slab": {"atoms": 48, "thickness_A": 24.6, "surface_cell": {"a": 5.78, "b": 5.78, "gamma": 90.0}}}, "values": {"surface_energy_J_per_m2": 0.23, "ionisation_energy_eV": 4.72, "electron_affinity_eV": 4.03, "ionisation_energy_hse06_eV": 5.83, "electron_affinity_hse06_eV": 3.58, "gap_at_face_eV": 0.68, "tensile_surface_stress_averaged_over_directions_N_per_m": 0.7, "outer_atoms_move_out_from_slab_middle_A": {"F": 0.04}, "moment_within_spheres_of_topmost_atoms_μB": {"Mn": 4.2, "Nb": 0.42}, "their_moment_within_spheres_in_the_crystal_μB": {"Mn": 4.24, "Nb": 0.47}}, "ground_state": {"method": "r²SCAN+U", "program": "dft", "energy_above_hull_meV_per_atom": 7, "magnetic_order": "antiferromagnetic"}, "notes_on_the_results": {"notes": ["The remaining notes are on the crystal's structure and ground state.", "The crystal lies 7 meV per atom above another structure of this formula, a measured one (COD 1507759) in space group R-3.", "In its magnetic order, a distortion strains the crystal by up to 0.2% and shifts atoms by up to 0.05 Å, which is averaged out in the structure that is given.", "The crystal has moments on Nb, which has no U, and in our tests on such compounds the gap in r²SCAN+U was typically a third of HSE06's."]}, "run_times": {"this_property": ["The learned potential PET-OMat, first guess at the structure, which DFT may not use (16 atoms): 11 s on 4 vCPUs (AMD EPYC).", "The learned potential PET-OMat, screening and relaxations of candidate slabs, 3 runs (at most 96 atoms): from 2.6 min (1 face) to 5.5 min (8 faces) on 16 vCPUs, summing to 11 min.", "r²SCAN+U relaxation in a fixed cell, 5 runs (spin-polarised, cell with vacuum): from 42 s (32 atoms, 16 k-points, 8 steps) to 19 min (80 atoms, 16 k-points, 8 steps) on 16 vCPUs (AMD EPYC), summing to 41 min.", "r²SCAN+U single point, 4 runs (spin-polarised): from 24 s (32 atoms, 25 k-points, cell with vacuum) to 3.3 min (16 atoms, 810 k-points) on 16 vCPUs (AMD EPYC), summing to 6.4 min.", "r²SCAN+U single point, 3 runs (spin-polarised): from 17 s (16 atoms, 5×5×5 k-mesh) to 77 s (16 atoms, 160 k-points) on 4 vCPUs (AMD EPYC), summing to 2.6 min.", "r²SCAN+U single point (80 atoms, 30 k-points, spin-polarised, cell with vacuum): 8.0 min on 32 vCPUs (AMD EPYC).", "r²SCAN+U single point with band energies (48 atoms, 25 k-points, bands at 17 k-points, spin-polarised, cell with vacuum): 55 s on 16 vCPUs (AMD EPYC).", "r²SCAN+U single point with band energies, 2 runs (16 atoms, bands at 1 k-point, spin-polarised): 14 s (32 k-points) and 16 s (64 k-points) on 4 vCPUs (AMD EPYC).", "HSE06 single point (16 atoms, 32 k-points, spin-polarised): 19 s on 16 vCPUs (AMD EPYC).", "HSE06 single point (32 atoms, 9 k-points, spin-polarised, cell with vacuum): 29 min on 16 vCPUs (AMD EPYC).", "Together these used 28 vCPU-hours.", "These runs were for 3 cuts of its faces together."]}}